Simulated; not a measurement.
{"formula": "Y3CuGeS7", "space_group": "P6_3", "property": "point defect", "of": {"defect": "Al on Ge's site"}, "method": {"name": "r²SCAN supercell at one k-point, searched from several starting structures in PBEsol, corrected for its size, and set against HSE06's band edges", "program": "VASP 6.6.1, with our DFT code for the band edges and the permittivity, and pydefect 0.10.1 for the correction", "known_error": "Twenty-four acceptors' levels were 0.26 eV from measured ones on average, and mostly too deep, and localised holes were up to 0.8 eV too deep; formation energies were 0.5 eV off for Schottky and Frenkel pairs, nearly all in halides, and a like calculation of neutral oxygen vacancies was 0.8 eV off."}, "notes": ["Charges from +1 to −1 were calculated, in a supercell of 48 atoms whose images lie 9.8 Å apart. There, at one mean-value k-point, away from Γ, VASP relaxed eight defect structures with PBEsol, and then, with r²SCAN, the best at each charge that the defect held. A relaxation stops, often at its first step in the second functional, once it is predicted to gain under 4 meV more in the first or 8 meV in the second, and that gain is counted. One that runs out of steps may have up to 50 meV left. The size correction (after Kumagai and Oba) uses a static permittivity of 14.6 to 16.4 by axis.", "The remaining notes are on the crystal's structure and ground state.", "r²SCAN puts Cu's and Ag's filled d levels too high, so such a compound's gap is typically 0.6 to 1.1 eV too narrow, and can close."], "caution": "Some of these results are doubtful; see the notes after them.", "structure": {"cell": {"a": 9.844, "c": 5.855}, "sites": [["Y", "6c", 0.1359, 0.3582, 0], ["Cu", "2a", 0, 0, 0.0673], ["Ge", "2b", "1/3", "2/3", 0.4185], ["S", "2b", "1/3", "2/3", 0.7929], ["S", "6c", 0.0987, 0.577, 0.2593], ["S", "6c", 0.1013, 0.2581, 0.5462]], "relaxed_in": "r²SCAN", "starting_structure": "a calculated one from the Materials Project"}, "values": {"host_band_gap_eV": 2.86, "stable_charges": [0, -1], "further_charges_may_be_stable": true, "transition_levels": [{"charges": "0/-1", "above_valence_band_eV": 0.36, "below_conduction_band_eV": 2.5, "kind": "hole localised at the defect"}], "formation_energy_with_fermi_level_at_valence_band_top_eV": {"0": 0.89, "-1": 1.25}, "formation_energy_with_fermi_level_in_mid_gap_eV": -0.18, "growth_for_these_energies": {"favours_the_defect": "most", "chemical_potentials_from_elements_at_0_K_eV": {"Al": -3.25, "Ge": -1.36}, "in_equilibrium_with": ["elemental S", "solid Y₂S₃ (structure by analogy)", "solid Y₃AlS₆ (structure by analogy)", "solid Cu₃GeS₄ from Alexandria"]}, "unpaired_electrons": {"0": 1, "-1": 0}}, "ground_state": {"method": "r²SCAN", "program": "our DFT code", "energy_above_hull_meV_per_atom": 0, "magnetic_order": "none"}, "notes_on_the_results": {"notes": ["Aligned by the mean electrostatic potential, HSE06's valence-band top lies 0.52 eV below r²SCAN's, and its conduction-band bottom 0.19 eV above r²SCAN's, whose gap is 2.15 eV with the supercell's settings. Unless it is said below, a deep level stays put while those edges move, so its depth changes by that edge's shift.", "At the level (0/−1) the hole is localised on a single Cu (one with 3 S neighbours). Its energy is taken from the orbital that it empties, in the distorted cell with that orbital filled, since r²SCAN would spread it out, and moves with the valence-band top from r²SCAN to HSE06. In our tests holes that spread this far over their neighbours came out 0.2 to 0.3 eV too deep in a cell of the usual size. It isn't known whether the defect can turn positive, since no starting structure put a second hole into the first one's distortion.", "At a charge of −1, it has 4 S at 2.20 to 2.24 Å, where Ge had 4 S at 2.19 to 2.22 Å. At a charge of 0 the defect has the localised hole. 43% of its orbital is on one Cu, with 26% in all on three S nearby. The Cu's 3 bonds to S, of 2.22 Å, shorten by between 0.00 and 0.03 Å.", "The following capture's numbers are only for information, and aren't settled, since the carrier is loosely trapped, and in GaN such a one's emission came out 0.8 eV too low. At a charge of 0 the defect can capture an electron from the conduction-band bottom, which frees 2.50 eV. The atoms then move, by 2.1 amu^½ Å in mass-weighted distance, and give 0.30 eV to phonons, so the emission peaks at 2.21 eV. Of that relaxation, 0.13 eV is the correction for the cell's size, mostly for the ions' polarisation beyond it. The motion and its forces are only those within the cell. By the forces that set off that motion, the phonons' mean energy is 27 meV, and so the Huang–Rhys factor is 11. That makes the band 0.21 eV wide at half its height in the cold, and 0.30 eV at 300 K. The two states' parabolas cross 4.1 eV up, which is the classical barrier to capture without light. Any error in HSE06's gap passes into these energies.", "With the Fermi level less than 1.61 eV below the conduction-band bottom its energy is below zero, so it would form until it had pushed the Fermi level back.", "Only the nearest neighbours are listed, so longer bonds may be left out. HSE06 often makes so wide a gap too narrow, by a few tenths of an eV or, in the widest, by over 2 eV, so levels may lie further from one edge or both than is given, and one just inside the true gap may be missed. The edges' error also passes into the formation energies of charged states, and of those with a shallow or localised carrier."]}, "run_times": {"this_property": ["Our DFT code, r²SCAN single point (24 atoms, 36 k-points): 18 s on 4 vCPUs (AMD EPYC).", "Our DFT code, HSE06 single point with band energies (24 atoms, 36 k-points, bands at 3 k-points): 3.8 min on 16 vCPUs (AMD EPYC).", "Our DFT code, r²SCAN single point with band energies (24 atoms, 45 k-points, bands at 4 k-points): 28 s on 4 vCPUs (AMD EPYC).", "Our DFT code, r²SCAN DFPT Γ-point phonons, permittivity and Born charges with their ground state (24 atoms, 45 k-points, further k-points of its own for the field's response): 2.0 min on 16 vCPUs (AMD EPYC).", "pydefect, finite-size charge corrections, 11 runs: 2 to 4 s each on 4 vCPUs (AMD EPYC), summing to 34 s.", "Its runs, timed or not, include those on the perfect crystal, and any on an element, but not those behind its hull of competing phases."]}}